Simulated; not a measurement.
{"what": "The least recoil energy that knocks MoF off a surface, as in sputtering and in the ion step of plasma atomic layer etching", "surface": "bare Mo(110), then modified (added F: 1 in the cell, or 1.2 per nm²)", "kick": "It's given to the group MoF, led by its Mo, with ligands that it shared with its neighbours, along the outward normal. All its atoms get the same velocity, whereas a real collision usually hits one. Of a recoil of the Mo alone, only 83% would be the motion of the group as a whole, so its threshold could be quite different.", "series": "Other records change the material, its ending, the modifier, its coverage, the kicked atoms or the angle.", "method": "Born–Oppenheimer molecular dynamics in plane-wave PAW DFT, with r²SCAN in VASP, a cutoff of 400 eV and no dipole correction. It has a shifted 2×2 mesh, Gaussian smearing of 0.2 eV, whose free energy it follows, and the PAW files F and Mo.", "search": "The kicked atoms are given one common velocity, and the rest start still, at 0 K. Velocity Verlet moves them on VASP's forces, with no thermostat and a time step that keeps each move under about 0.1 Å. As bonds stretch, the electrons are solved again from spin-polarised starts, and a lower state is taken. A trial near the threshold then goes back to about where that state became the lower. The energy that it still gains is added to the outward motion of the kicked atoms and their ligands. A trial ends once the leading atom has turned back, or has come clear, with whatever it carries, by 2.5 Å more than the covalent radii's sum and at least 4 Å, or by 0.8 Å less once it's over the whole slab and pulled by under 0.2 eV/Å. One that does neither in 1.6 ps or 700 steps, or that nears the slab's next image, counts as not leaving. One that is clear counts as leaving if it has energy to spare. That is its kinetic energy along the normal, less the binding that remains and the numerical drift of the total energy, of which a hot molecule, or one with atoms that weren't kicked, is charged only its rise's share. The binding comes from the slab and the fragment calculated apart, each neutral and as it stands. Kicks are tried until one that takes it off and one that doesn't lie within 6%. That assumes that a stronger kick never does less, which can fail where the atom runs into others or can take them with it. Where that seemed likely, a weaker kick was tried too.", "limits": "This is one site and one direction, and counts only the first flight. What leaves is taken to be neutral, and the electrons stay in their lowest state that was found. Their total spin is free to change, which a real flight may be too quick for, and would then cost more. There are no vibrations, which would spread the threshold, and no spin–orbit coupling, which would lower it for a heavy open-shell atom. It isn't the ion energy at which sputtering begins, since an ion passes on only part of its energy, and that has to be turned outwards.", "check_against_measurements": "Three thresholds in r²SCAN were checked against electron-beam damage. A threshold's largest part is the energy to free an atom, which was checked by 24 elements' cohesive energies, without zero-point or spin–orbit terms. In r²SCAN those are a mean of 0.36 eV (6%) off, and the differences between elements 0.51 eV (25%), of which 94% have the right sign. The three thresholds meet the marks that were set beforehand, but those differences miss theirs, of 20%, so a comparison between elemental solids is rough. Mo's own cohesive energy is 5.70 eV, 16.5% under the measured one (Kittel, 2005). Its bonds to other elements weren't checked.", "slab": "Mo₆₀F, over 84 Å². The slab was cut from the bulk crystal, with 5 atomic layers. The lowest 2 are held at the bulk's places. The modified layer is the lowest, in r²SCAN+rVV10 in our DFT code, of those that learned potentials proposed after 6,548 trial structures. A plasma leaves a layer that is less ordered, and often thicker. Its lattice is r²SCAN+rVV10's, from our DFT code. Its free atoms were relaxed in r²SCAN in VASP, to a largest force of 0.03 eV/Å.", "threshold_in_r²SCAN": {"eV": 8.77, "between_eV": [8.538, 9.008], "found": "where the spare energy vanishes, by interpolation", "the_Mo_leaves_just_above_it_as": "MoF", "ratio_to_the_frozen_removal_energy": 1.02}, "the_kicked_atoms": {"about": "In r²SCAN, before the kick. Bonds are judged by distance, up to 1.25 times the covalent radii's sum, but none is counted between a compound's cations, and only one for an H on a non-metal. Bader's charges scatter by about 0.1 e between like atoms.", "kicked_mass_Da": 114.9, "depth_of_the_Mo_under_the_highest_atom_Å": 1.48, "bonds_to_the_rest_Å": {"Mo–Mo": [2.63, 2.64, 2.66, 2.75, 2.79, 2.84, 3.05, 3.11, 3.12, 3.15], "F–Mo": [2.14, 2.31]}, "bonds_within_the_group_Å": {"Mo–F": [2.32]}, "Bader_charges_e": {"the_kicked_Mo": 0.12, "the_whole_group": -0.6, "mean_of_the_atoms_that_hold_it": {"Mo": 0.03}}}, "frozen_removal_energy": {"about": "The energy to take the kicked atoms far away with every atom frozen, theirs and the slab's, as single points on the r²SCAN structure. The slab and the free atoms are each neutral, and each the lowest that a few starting spins led to. The other methods start from r²SCAN's electronic states, and only rVV10 has long-range dispersion. Nothing relaxes, so it's more than a desorption energy.", "eV": {"r²SCAN": 8.64, "r²SCAN+rVV10": 9.09, "PBEsol": 10.05, "RPBE": 7.77}, "the_methods": "agree that it costs energy", "spread_eV": 2.28, "spread_%_of_r²SCAN's": 26.4, "moments_in_r²SCAN_μB": {"free MoF": 5, "the slab that is left": 0.0}}, "trials_in_r²SCAN": [{"kick_eV": 8.538, "outcome": "MoF comes clear, but would fall back", "after_fs": 344, "steps_calculated": 113, "highest_rise_of_the_group's_centre_Å": 4.36, "drift_of_the_total_energy_%_of_the_kick": 0.8}, {"kick_eV": 9.008, "outcome": "MoF leaves", "after_fs": 254, "steps_calculated": 87, "highest_rise_of_the_group's_centre_Å": 4.62, "kinetic_energy_along_the_normal_eV": 0.38, "binding_that_remains_eV": 0.14, "spare_eV": 0.18, "gained_by_changes_of_spin_state_eV": 0.01, "drift_of_the_total_energy_%_of_the_kick": 0.7}, {"kick_eV": 12.39, "outcome": "MoF leaves", "after_fs": 154, "steps_calculated": 71, "highest_rise_of_the_group's_centre_Å": 4.95, "kinetic_energy_along_the_normal_eV": 3.82, "binding_that_remains_eV": 0.1, "spare_eV": 3.67, "gained_by_changes_of_spin_state_eV": 0.04, "drift_of_the_total_energy_%_of_the_kick": 0.4}], "the_slowest_flight_that_left": {"about": "In r²SCAN, after the kick of 9.008 eV. The rise, the kinetic energy and the pull are along the normal, for the centre of mass of the kicked atoms with any ligands that hung on them, less any that have broken away. Their moment is that within the PAW spheres, which hold only part of it.", "columns": ["fs", "rise_Å", "kinetic_energy_eV", "the_cell's_potential_energy_eV", "pull_back_eV_per_Å", "moment_μB"], "rows": [[14.63, 0.55, 7.71, 1.24, 3.43, 0.0], [29.58, 1.06, 6.05, 2.57, 3.07, 1.87], [45.95, 1.55, 4.81, 3.95, 2.11, 2.75], [62.73, 2.0, 3.85, 4.68, 2.21, 3.34], [84.95, 2.52, 2.72, 6.03, 2.07, 3.71], [111.1, 3.03, 1.79, 6.88, 1.6, 3.62], [144.28, 3.53, 1.07, 7.51, 1.2, 3.93], [185.59, 4.01, 0.63, 7.42, 0.63, 3.94], [240.6, 4.51, 0.4, 7.62, 0.22, 3.95]], "hardest_pull_eV_per_Å": 3.48, "at_a_rise_of_Å": 0.72, "as_MoF_comes_clear": {"angle_from_the_normal_deg": 14, "kinetic_energy_of_its_sideways_motion_eV": 0.03, "kinetic_energy_of_its_rotation_and_vibration_eV": 0.37, "kinetic_energy_of_the_slab_eV": 0.28, "largest_move_of_an_atom_of_the_slab_Å": 0.2}}, "tests_of_the_method": {"The frozen removal energy in r²SCAN on a shifted 4×4 mesh": {"eV": 8.66, "difference_eV": 0.03, "difference_%": 0.3}}, "structure": {"about": "In Å, with atoms counted from 0.", "cell": [[10.428, 0.0, 0.0], [-3.792, 8.044, 0.0], [0.0, 0.0, 24.3]], "symbols": ["Mo", "Mo", "Mo", "Mo", "Mo", "Mo", "Mo", "Mo", "Mo", "Mo", "Mo", "Mo", "Mo", "Mo", "Mo", "Mo", "Mo", "Mo", "Mo", "Mo", "Mo", "Mo", "Mo", "Mo", "Mo", "Mo", "Mo", "Mo", "Mo", "Mo", "Mo", "Mo", "Mo", "Mo", "Mo", "Mo", "Mo", "Mo", "Mo", "Mo", "Mo", "Mo", "Mo", "Mo", "Mo", "Mo", "Mo", "Mo", "Mo", "Mo", "Mo", "Mo", "Mo", "Mo", "Mo", "Mo", "Mo", "Mo", "Mo", "Mo", "F"], "positions": [[-0.474, 4.692, 2.0], [0.0, 7.373, 2.0], [1.422, 0.67, 2.0], [1.896, 3.352, 2.0], [2.37, 6.033, 2.0], [4.266, 2.011, 2.0], [4.74, 4.692, 2.0], [5.214, 7.373, 2.0], [6.636, 0.67, 2.0], [7.11, 3.352, 2.0], [-2.844, 6.033, 2.0], [-0.948, 2.011, 2.0], [0.948, 5.362, 4.223], [5.214, 0.0, 4.223], [2.844, 1.341, 4.223], [3.318, 4.022, 4.223], [3.792, 6.703, 4.223], [5.688, 2.681, 4.223], [6.162, 5.362, 4.223], [0.0, 0.0, 4.223], [8.058, 1.341, 4.223], [-1.896, 4.022, 4.223], [-1.422, 6.703, 4.223], [0.474, 2.681, 4.223], [2.369, 6.035, 6.445], [6.636, 0.672, 6.442], [4.266, 2.016, 6.446], [4.737, 4.697, 6.444], [5.216, 7.372, 6.449], [7.111, 3.349, 6.454], [-2.84, 6.027, 6.452], [1.423, 0.667, 6.448], [-0.951, 2.016, 6.446], [-0.474, 4.689, 6.453], [0.0, 7.377, 6.448], [1.895, 3.352, 6.443], [3.787, 6.71, 8.682], [8.054, 1.331, 8.687], [5.686, 2.673, 8.683], [6.174, 5.357, 8.709], [-0.001, 0.001, 8.662], [-1.895, 4.017, 8.715], [-1.419, 6.69, 8.704], [2.84, 1.352, 8.685], [0.483, 2.677, 8.686], [0.954, 5.353, 8.681], [5.209, -0.003, 8.686], [3.325, 4.028, 8.681], [5.235, 7.343, 10.806], [-0.917, 1.922, 10.785], [7.133, 3.294, 10.831], [-2.882, 6.106, 10.829], [1.431, 0.647, 10.801], [-0.436, 4.625, 10.837], [0.013, 7.392, 10.768], [4.283, 2.023, 10.787], [1.856, 3.385, 10.807], [2.356, 6.028, 10.785], [6.637, 0.709, 10.807], [4.716, 4.688, 10.781], [8.213, 4.714, 12.308]], "held_atoms": [0, 1, 2, 3, 4, 5, 6, 7, 8, 9, 10, 11, 12, 13, 14, 15, 16, 17, 18, 19, 20, 21, 22, 23], "kicked_atoms": [50, 60], "direction_of_the_kick": [0, 0, 1], "moves_of_over_0.2_Å_by_the_end_of_the_trial_at_9.008_eV": {"Mo 50": [0.07, 0.74, 4.59], "Mo 58": [0.0, -0.2, 0.01], "F 60": [-1.74, -1.83, 4.75]}}, "run_times": ["r²SCAN relaxation in VASP (61 atoms): 887 s on 32 vCPUs (Intel Xeon).", "single point in VASP (r²SCAN), 7 runs (59 to 61 atoms): 223 to 1,478 s each on 32 vCPUs (AMD EPYC, Intel Xeon).", "single points of a free atom or molecule in VASP, in several spin states (r²SCAN), 4 runs (2 atoms): 214 to 362 s each on 16 vCPUs (AMD EPYC).", "a leg of a r²SCAN trajectory in VASP, 12 runs (61 atoms): 3,945 to 8,473 s each on 32 vCPUs (AMD EPYC, Intel Xeon).", "single points in VASP (r²SCAN, r²SCAN+rVV10, PBEsol, RPBE), 2 runs (59 to 61 atoms): 350 to 384 s each on 32 vCPUs (AMD EPYC, Intel Xeon).", "single points of a free atom or molecule in VASP, in several spin states (r²SCAN, r²SCAN+rVV10, PBEsol, RPBE) (2 atoms): 399 s on 16 vCPUs (AMD EPYC).", "r²SCAN single point in VASP, with Bader's charges by critic2 (61 atoms): 376 s on 32 vCPUs (AMD EPYC)."]}